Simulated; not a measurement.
{"material": "amorphous SiO₂/largely crystalline HfO₂ with an oxide layer of 75% P and 25% Ti", "family": "dipole layers between amorphous silica and largely crystalline hafnia", "design": {"dopant": "P", "codopant": "Ti", "share": 25}, "added_cations_1e14_per_cm2": {"P": 5.44, "Ti": 1.81}, "method": "Learned potentials made this structure. NEP89 quenched the two films, and PET-MAD relaxed them, and then, with every mass set to 25 u, melted the middle of the stack at 5000 K, held it at 3200 K for 4.5 ps, cooled it to 1400 K in 9 ps and then to 100 K, and relaxed it. r²SCAN at 500 eV (PAW, Γ point, dipole correction) then relaxed it for up to 12 steps, towards 0.12 eV/Å. Atoms tagged 0 stayed where the potentials put them, and those tagged 2 moved as one body. The undoped stacks' and crystalline oxides' values were calculated beforehand in the DFT code, with the same PAW files. A threshold shift is the vacuum step of a blank, which is the same stack with a layer of HfO₂, less this stack's. Each film's order is measured by the strongest Bragg peak of its outermost 12 cations, which is 1 in a perfect crystal. With only that many atoms, even a glass has a sizeable peak by chance. They are mostly atoms that are held during the melt, so either film can be less ordered nearer the layer. A cell counts only if a chain of bonds to oxygen joins the silica to the hafnia. By our own rule, a bond is within 1.25 times the sum of two covalent radii, or 3.1 Å for Ag, Cd, Hg, Tl, Pb, Bi and Po. This test wasn't applied to the blank's cells, or to those of the check against measurements. In trials with P alone, no chain of bonds joined the silica to the hafnia in 3 of 16 cells. The shift of such a cell is that of two separate faces with the oxide between them, and not of a bonded gate stack.", "check_against_measurements": "This method missed its check: for six elements, differences between mean shifts were 0.32 V off, where 0.25 was allowed and predicting no change gives 0.44. That supports a large change's direction, and not its size. The other quantities are unchecked. No measured shift was compared for P. Measured with Ti alone, in other stacks: about +0.25 V for 1 nm of its oxide (Maeng et al., Applied Physics Letters 96, 082905, 2010).", "limits": "There is no silicon channel, gate metal or fixed charge, and the layer was put at the interface by hand. The potentials have no explicit long-range electrostatics. PET-MAD's energies favour large dipoles more than r²SCAN's do, so it probably exaggerates differences between layers. The slab's free faces can set its gap. The melt's height is fixed by an assumed volume for each oxide, which the added thickness mostly repeats.", "zero_of_the_shifts": "The blank only adds HfO₂ to HfO₂, which should shift nothing, yet its vacuum step lies 0.26 ± 0.05 V from that of the stack with no layer, for an unknown cause. So the zero of these shifts is unsure by about that much, and those from the blank were mostly more negative than the measured ones.", "threshold_shift_of_all_cells_V": {"mean": -0.419, "standard_error": 0.09, "cells": 112, "mean_from_the_stack_with_no_layer": -0.178}, "r2SCAN": {"vacuum_step_hafnia_less_silica_eV": -1.966, "slab_gap_eV": 2.4, "highest_filled_state_shares": {"Si": 0.0, "O": 0.95, "Hf": 0.0, "Ti": 0.0, "P": 0.05}, "lowest_empty_state_shares": {"Si": 0.0, "O": 0.22, "Hf": 0.04, "Ti": 0.73, "P": 0.01}, "threshold_shift_V": 0.188, "largest_force_left_eV_per_angstrom": 0.172, "dopants": {"P": {"effective_coordination_number": 3.88, "oxygen_bond_angstrom": 1.538, "share_of_its_oxygens_on_Si": 0.09, "share_of_its_oxygens_on_Hf": 0.64}, "Ti": {"effective_coordination_number": 4.33, "oxygen_bond_angstrom": 1.864, "share_of_its_oxygens_on_Si": 0.0, "share_of_its_oxygens_on_Hf": 0.62}}, "strongest_Bragg_peak_of_the_outermost": {"Hf": 1.0, "Si": 0.51}, "fewest_bonds_to_cut_to_part_the_films": 2, "Si_O_Si_bridges": 47, "oxygens_on_one_Si": 2, "O_O_bonds": 0}, "structure_from_the_learned_potentials": {"cell_angstrom": [10.5, 10.5, 30.0], "elements": "Si O O Si O O O O O O O O O O Si O O O O Si O Si O Si O O O Si O O Si O Si Si O O O O O Si O O Si Si Si Si Si O O O O O O Si Si O O O Si Si Si Si O O O O O O Si Si O O O O O Hf O O Hf Hf O O O Hf Hf O Hf O Hf O O Hf O O O O O O O O O O Hf Hf O Hf O Hf Hf Hf O O Hf O O O O O O O O Hf O O O O O O Hf O O Hf O Hf Hf O Hf O Hf Hf Hf O O O Ti P P O O O O O P P O O O P O O Ti O O O O P O O O O O", "tags": "011000001100101101111111010100100110011011101011111001101100001100000110122221121212221222111222221221211121111121112211121121211222111122212122111111111111111111111111111", "positions_angstrom": [[5.218, 5.362, 7.951], [1.312, 6.039, 11.431], [8.233, 3.8, 9.294], [4.324, 3.213, 6.062], [1.137, 1.319, 5.878], [6.629, 0.207, 6.08], [0.399, 10.289, 8.032], [4.559, 6.758, 7.392], [2.685, 4.467, 9.772], [2.76, 1.074, 12.583], [2.836, 3.386, 5.42], [2.194, 7.564, 6.608], [0.636, 8.182, 10.08], [7.838, 1.337, 8.197], [1.664, 3.294, 9.29], [9.483, 6.109, 10.064], [4.456, 1.588, 6.191], [8.972, 9.322, 9.565], [6.105, 7.079, 11.8], [9.287, 1.46, 12.695], [5.502, 5.515, 9.557], [4.441, 9.795, 9.349], [3.948, 0.35, 10.447], [6.433, 2.732, 11.853], [0.028, 6.51, 5.459], [9.497, 10.411, 12.157], [10.154, 7.907, 7.613], [0.05, 6.936, 11.007], [5.563, 3.87, 5.186], [4.366, 4.037, 7.484], [1.753, 2.208, 11.952], [4.326, 9.26, 6.239], [7.028, 4.199, 5.888], [9.468, 4.823, 9.07], [9.426, 5.171, 16.166], [3.38, 8.829, 8.604], [7.637, 2.713, 6.096], [5.402, 8.692, 10.003], [5.267, 1.757, 12.45], [1.472, 2.885, 6.156], [3.916, 5.761, 11.674], [7.233, 9.602, 11.493], [5.902, 8.684, 11.534], [0.607, 7.782, 6.29], [2.547, 5.009, 11.318], [0.201, 0.11, 6.41], [8.589, 10.198, 10.856], [6.135, 4.345, 11.908], [0.21, 2.144, 12.41], [7.904, 2.386, 12.506], [4.85, 9.579, 12.466], [1.792, 2.91, 7.748], [9.182, 0.542, 6.099], [5.464, 5.671, 11.2], [7.819, 2.254, 9.494], [9.522, 5.233, 7.509], [6.411, 2.332, 10.265], [1.788, 2.051, 10.313], [10.381, 8.952, 8.845], [7.81, 1.194, 6.596], [5.103, 0.162, 6.632], [3.623, 8.076, 7.178], [0.206, 3.916, 9.501], [8.754, 1.287, 10.401], [5.194, 0.178, 8.24], [0.514, 9.245, 5.575], [6.644, 5.122, 7.183], [0.252, 3.848, 5.683], [9.777, 5.136, 5.922], [4.217, 0.56, 12.041], [2.33, 3.706, 12.259], [8.309, 4.967, 5.2], [0.179, 3.697, 14.496], [5.452, 8.487, 22.99], [5.454, 5.768, 22.805], [1.956, 7.023, 24.387], [1.955, 5.769, 22.805], [1.913, 4.59, 19.112], [8.618, 1.439, 20.933], [5.45, 1.767, 24.378], [7.427, 9.89, 21.146], [3.701, 0.474, 24.743], [0.283, 4.684, 21.105], [7.202, 9.605, 23.275], [0.203, 4.36, 23.293], [1.95, 3.242, 22.996], [2.795, 3.938, 17.29], [7.199, 2.914, 24.813], [8.949, 1.767, 24.381], [8.952, 3.246, 23.0], [2.481, 2.164, 16.453], [1.579, 6.184, 20.304], [5.748, 0.342, 18.644], [7.201, 8.169, 24.809], [1.946, 0.519, 22.792], [8.956, 5.773, 22.811], [8.949, 0.52, 22.792], [1.954, 8.489, 22.989], [10.194, 7.009, 20.285], [0.2, 2.914, 24.814], [5.451, 0.516, 22.791], [6.673, 1.916, 20.726], [3.702, 4.357, 23.285], [0.569, 3.093, 19.734], [0.252, 1.684, 21.09], [5.676, 6.412, 20.843], [3.704, 8.171, 24.808], [1.84, 0.182, 20.671], [5.109, 3.27, 20.123], [1.457, 0.69, 17.152], [7.276, 2.727, 18.087], [3.611, 9.804, 21.307], [5.453, 7.021, 24.388], [5.38, 8.484, 19.921], [4.29, 3.28, 18.385], [4.024, 1.702, 20.634], [7.199, 0.473, 24.748], [3.706, 5.726, 24.76], [3.138, 9.458, 19.023], [7.576, 7.136, 20.689], [4.081, 4.669, 21.119], [3.703, 9.606, 23.271], [6.912, 4.686, 21.08], [8.211, 8.324, 18.238], [7.203, 5.726, 24.765], [1.663, 1.382, 19.021], [8.953, 8.492, 22.997], [0.22, 9.584, 21.162], [8.956, 8.76, 19.975], [5.453, 3.241, 22.994], [0.21, 5.726, 24.768], [1.949, 1.767, 24.38], [0.271, 9.345, 18.663], [5.392, 0.172, 20.644], [8.481, 6.988, 16.786], [0.372, 8.764, 14.173], [0.204, 9.607, 23.273], [0.198, 0.472, 24.748], [8.955, 7.024, 24.394], [8.785, 5.443, 20.496], [7.202, 4.36, 23.29], [10.402, 7.586, 16.878], [3.7, 2.915, 24.809], [0.207, 8.17, 24.807], [7.279, 0.932, 18.064], [4.0, 8.256, 19.25], [5.169, 6.255, 17.515], [1.823, 9.204, 16.796], [1.687, 7.256, 18.529], [6.394, 6.599, 16.706], [8.704, 7.489, 14.754], [9.024, 3.314, 19.947], [0.242, 4.939, 15.261], [8.893, 1.327, 15.709], [10.163, 0.843, 16.42], [9.739, 7.362, 12.375], [8.589, 2.791, 15.933], [0.931, 8.323, 17.704], [1.456, 5.075, 16.197], [8.534, 5.478, 18.441], [8.808, 3.765, 17.599], [4.204, 5.386, 16.753], [4.344, 7.611, 17.838], [10.466, 3.138, 17.83], [5.55, 5.704, 18.91], [10.039, 7.589, 13.953], [8.704, 0.431, 19.224], [3.506, 7.136, 20.256], [9.079, 1.012, 14.252], [0.3, 6.214, 14.307], [7.724, 0.488, 16.29]]}, "structure_after_r2SCAN": {"cell_angstrom": [10.5, 10.5, 30.0], "elements": "Si O O Si O O O O O O O O O O Si O O O O Si O Si O Si O O O Si O O Si O Si Si O O O O O Si O O Si Si Si Si Si O O O O O O Si Si O O O Si Si Si Si O O O O O O Si Si O O O O O Hf O O Hf Hf O O O Hf Hf O Hf O Hf O O Hf O O O O O O O O O O Hf Hf O Hf O Hf Hf Hf O O Hf O O O O O O O O Hf O O O O O O Hf O O Hf O Hf Hf O Hf O Hf Hf Hf O O O Ti P P O O O O O P P O O O P O O Ti O O O O P O O O O O", "tags": "011000001100101101111111010100100110011011101011111001101100001100000110122221121212221222111222221221211121111121112211121121211222111122212122111111111111111111111111111", "positions_angstrom": [[5.218, 5.362, 7.951], [1.402, 5.995, 11.33], [8.278, 3.79, 9.321], [4.324, 3.213, 6.062], [1.137, 1.319, 5.878], [6.629, 0.207, 6.08], [0.399, 10.289, 8.032], [4.559, 6.758, 7.392], [2.776, 4.389, 9.749], [2.754, 1.059, 12.591], [2.836, 3.386, 5.42], [2.194, 7.564, 6.608], [0.717, 8.168, 10.016], [7.838, 1.337, 8.197], [1.685, 3.273, 9.29], [9.523, 6.127, 10.081], [4.456, 1.588, 6.191], [9.044, 9.323, 9.685], [6.146, 7.074, 11.783], [9.307, 1.564, 12.756], [5.531, 5.513, 9.55], [4.443, 9.794, 9.346], [3.946, 0.341, 10.452], [6.429, 2.721, 11.843], [0.028, 6.51, 5.459], [9.416, 10.491, 12.32], [10.154, 7.907, 7.613], [0.165, 6.932, 10.957], [5.563, 3.87, 5.186], [4.366, 4.037, 7.484], [1.775, 2.204, 11.946], [4.326, 9.26, 6.239], [7.028, 4.199, 5.888], [9.498, 4.835, 9.078], [10.413, 5.661, 16.293], [3.38, 8.829, 8.604], [7.637, 2.713, 6.096], [5.417, 8.704, 10.005], [5.264, 1.746, 12.436], [1.472, 2.885, 6.156], [3.964, 5.754, 11.663], [7.25, 9.585, 11.519], [5.912, 8.68, 11.535], [0.607, 7.782, 6.29], [2.628, 4.966, 11.274], [0.201, 0.11, 6.41], [8.608, 10.226, 10.945], [6.156, 4.335, 11.894], [0.23, 2.244, 12.436], [7.895, 2.409, 12.525], [4.858, 9.567, 12.466], [1.792, 2.91, 7.748], [9.182, 0.542, 6.099], [5.505, 5.669, 11.186], [7.856, 2.243, 9.501], [9.522, 5.233, 7.509], [6.441, 2.306, 10.265], [1.754, 2.021, 10.311], [10.381, 8.952, 8.845], [7.81, 1.194, 6.596], [5.103, 0.162, 6.632], [3.623, 8.076, 7.178], [0.258, 3.96, 9.503], [8.796, 1.288, 10.422], [5.194, 0.178, 8.24], [0.514, 9.245, 5.575], [6.644, 5.122, 7.183], [0.252, 3.848, 5.683], [9.777, 5.136, 5.922], [4.21, 0.54, 12.047], [2.413, 3.675, 12.221], [8.309, 4.967, 5.2], [1.109, 4.022, 14.718], [6.477, 9.155, 23.168], [6.478, 6.436, 22.984], [2.98, 7.691, 24.566], [2.979, 6.437, 22.984], [2.769, 5.249, 19.075], [9.642, 2.086, 21.122], [6.475, 2.435, 24.557], [8.417, 10.542, 21.332], [4.725, 1.142, 24.922], [1.312, 5.351, 21.211], [8.226, 10.273, 23.454], [1.227, 5.028, 23.472], [2.974, 3.91, 23.175], [3.818, 4.671, 17.347], [8.223, 3.583, 24.992], [9.974, 2.436, 24.56], [9.976, 3.914, 23.179], [3.371, 2.899, 16.587], [2.521, 6.855, 20.287], [6.68, 0.966, 18.849], [8.226, 8.837, 24.988], [2.97, 1.187, 22.971], [9.981, 6.442, 22.99], [9.973, 1.188, 22.971], [2.979, 9.158, 23.168], [11.165, 7.665, 20.386], [1.224, 3.582, 24.993], [6.475, 1.185, 22.97], [7.696, 2.541, 20.799], [4.726, 5.025, 23.464], [1.529, 3.713, 19.853], [1.285, 2.383, 21.279], [6.667, 7.039, 21.005], [4.728, 8.839, 24.987], [2.876, 0.873, 20.836], [6.107, 3.903, 20.243], [2.152, 1.591, 17.245], [8.177, 3.474, 18.26], [4.622, 10.453, 21.489], [6.477, 7.689, 24.567], [6.345, 9.11, 20.126], [5.209, 3.971, 18.543], [5.031, 2.354, 20.809], [8.223, 1.141, 24.927], [4.73, 6.394, 24.939], [4.099, 10.094, 19.21], [8.571, 7.752, 20.844], [5.123, 5.309, 21.267], [4.728, 10.274, 23.45], [7.921, 5.32, 21.244], [9.202, 8.856, 18.397], [8.228, 6.394, 24.944], [2.633, 2.031, 19.17], [9.978, 9.16, 23.176], [1.263, 10.266, 21.323], [9.931, 9.394, 20.091], [6.477, 3.91, 23.173], [1.235, 6.395, 24.947], [2.973, 2.435, 24.559], [1.102, 9.982, 18.787], [6.393, 0.801, 20.839], [9.515, 7.539, 16.928], [1.062, 8.975, 13.691], [1.228, 10.276, 23.452], [1.222, 1.141, 24.928], [9.98, 7.692, 24.572], [9.781, 6.07, 20.626], [8.226, 5.028, 23.469], [11.381, 8.314, 16.87], [4.724, 3.583, 24.988], [1.232, 8.838, 24.986], [8.2, 1.65, 18.373], [4.978, 8.909, 19.412], [6.192, 6.955, 17.662], [2.679, 10.097, 16.967], [2.618, 7.989, 18.556], [7.423, 7.267, 16.859], [9.546, 7.857, 14.874], [10.021, 3.935, 20.142], [1.162, 5.356, 15.304], [9.61, 1.816, 15.783], [11.019, 1.353, 16.106], [10.027, 7.394, 12.411], [9.395, 3.303, 16.024], [1.836, 9.084, 17.772], [2.41, 5.652, 16.159], [9.606, 6.028, 18.559], [9.741, 4.296, 17.652], [5.214, 6.114, 16.878], [5.376, 8.311, 17.991], [11.298, 3.368, 17.946], [6.552, 6.373, 19.05], [10.686, 7.822, 13.823], [9.694, 1.09, 19.412], [4.448, 7.747, 20.346], [9.224, 1.409, 14.383], [1.043, 6.501, 14.216], [8.62, 1.032, 16.686]]}, "notes_on_the_results": {"note": "This is one small cell. Its step scatters from cell to cell by 0.6 to 1.2 V, depending on the layer, so only the mean of many is a prediction. A state's shares are as the DFT code divides it among the atoms, and another division would give other shares. In 32 of the 112 cells in the mean, cutting 3 bonds or fewer would part the two films. The other 80 have a mean shift of −0.44 ± 0.11 V."}, "run_times": ["melt and quench of 2 cells with the learned potential PET-MAD, 64 runs (171 atoms): 2,286 to 6,537 s each on 4 vCPUs (AMD EPYC, Intel Xeon).", "r²SCAN relaxation, 127 runs (171 atoms): 95 to 1,172 s each on 16 vCPUs (AMD EPYC, Intel Xeon).", "HSE06 single point, 3 runs (171 atoms): 509 to 821 s each on 16 vCPUs (AMD EPYC, Intel Xeon)."]}